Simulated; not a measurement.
{"formula": "Ti7VN8", "space_group": "Fm-3m", "property": "magnetic ordering temperature, exchange couplings and magnons", "method": {"name": "r²SCAN linear response, with a classical Monte Carlo", "program": "The DFT code and UppASD 6.0.2"}, "notes": ["The spins are turned slightly, with all the electrons free to relax, and the energy is mapped on E = −Σ J e·e over pairs of unit vectors, so a positive J favours parallel spins.", "The Curie–Weiss temperature is much rougher than an ordering temperature, and can have the wrong sign where couplings compete.", "A coupling's neighbours are the number of such pairs that an atom of its first site has, on average.", "An element's sites are numbered as they come in the structure.", "The remaining notes are on the crystal's structure and ground state.", "r²SCAN can give a metal moments that are too large, or that the real one lacks, and can choose the wrong order."], "caution": "Some of these results are doubtful; see the notes after them.", "values": {"curie_temperature_K": 375, "mean_field_temperature_K": 482, "curie_weiss_temperature_K": 482, "model_keeps_the_order": true, "magnon_bandwidth_meV": 285, "mean_spins_with_what_they_induce_μB": {"V": 1.19}, "chief_couplings": [{"pair": "V–V", "distance_Å": 5.98, "neighbours": 12, "J_meV": 10.3}, {"pair": "V–V", "distance_Å": 8.45, "neighbours": 6, "J_meV": 2.3}, {"pair": "V–V", "distance_Å": 10.35, "neighbours": 24, "J_meV": -0.7}, {"pair": "V–V", "distance_Å": 11.95, "neighbours": 12, "J_meV": 0.8}]}, "structure": {"cell": {"a": 8.452}, "sites": [["Ti", "4a", 0, 0, 0], ["Ti", "24d", 0, 0.25, 0.25], ["V", "4b", 0.5, 0.5, 0.5], ["N", "8c", 0.25, 0.25, 0.25], ["N", "24e", 0.249, 0, 0]], "relaxed_in": "r²SCAN", "starting_structure": "an ordered model of a disordered alloy, made by putting other elements into a structure from the Materials Project or the Crystallography Open Database and relaxing it with the learned potential PET-OMat"}, "ground_state": {"method": "r²SCAN", "program": "dft", "energy_above_hull_meV_per_atom": 5, "magnetic_order": "ferrimagnetic"}, "notes_on_the_results": {"notes": ["In this calculation it is a metal. The moment on Ti1 (0.34 μB) counts as induced, and not as a spin. Induced moments are by Hirshfeld's partitioning.", "All of one atom's couplings add up to: V +125 meV. The model fades them out between 12 and 24 Å, and each sum is of the faded ones, though the chief couplings are given whole.", "In the model this order is stable against every small turn, so no spiral, canting or other order lies lower.", "Moments this small change their size as they turn, which the model leaves out, so the temperatures may be wrong by a factor of two or more.", "The magnons are from linear spin-wave theory without anisotropy, and the stiffness D of ħω = Dq² is 993 meV Å². That is an exchange stiffness A of 3.1 pJ/m. But the long waves depend too much on distant couplings for that to be given as a value. The higher magnons would be broadened by the electrons' spin flips. The model holds these small moments at a fixed size, so its magnons may be far off.", "The response is on a k-mesh of 729 points, with a smearing of 0.1 eV.", "A metal's distant couplings converge slowly. In our test on 142 metals of up to 16 atoms, by the force theorem, a k-mesh 1.5 times as fine, with the couplings faded out by 36 Å, changed the mean-field temperature by a median 1%. It changed those stiffnesses and magnon speeds that we would give as values by a median 3%, and one in ten by over 14%, and it reversed the order's stability against small turns in 9 of the metals."]}, "run_times": {"this_property": ["r²SCAN single point (16 atoms, 5×5×5 k-mesh, spin-polarised, light settings): 6 s on 4 vCPUs (AMD EPYC).", "r²SCAN single point with exchange couplings (16 atoms, 9×9×9 k-mesh, spin-polarised): 4.3 min on 4 vCPUs (Intel Xeon).", "UppASD, classical Heisenberg Monte Carlo temperature scan with the model's ground state and spin waves (1 spin and 190 couplings per cell, supercells of some thousands of spins): 3.5 min on 2 vCPUs (AMD EPYC).", "Together these used 25 vCPU-minutes."]}}